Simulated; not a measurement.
{"formula": "LaEr3S6", "space_group": "P2_1/m", "property": "band gap under pressure", "method": {"name": "r²SCAN, from cells of slightly less and more volume with the shape and atoms relaxed, at 0 K", "program": "our DFT code", "known_error": "In our tests of r²SCAN on nine mostly stiff crystals without moments, the gap's dE/d ln V was on average 1.0 eV from the measured one and its dE/dP 7 meV per GPa, though a soft crystal's error per GPa can be many times that; none of those tests used our PAW files with 4f in the core."}, "notes": ["With 4f held in the core, the band edges are those of the other electrons, and the real crystal may have a 4f level between them.", "The remaining notes are on the crystal's structure and ground state.", "Er is calculated as trivalent, with its 4f electrons held in the core, so their moment and levels are left out. Its PAW file is pslibrary's, regenerated with an added f projector that was set by agreement with VASP.", "The gap in r²SCAN is typically 20 to 30% too narrow, by our tests."], "structure": {"cell": {"a": 11.032, "b": 3.982, "c": 11.298, "beta": 108.88}, "sites": [["La", "2e", 0.0515, 0.25, 0.196], ["Er", "2e", 0.1613, 0.25, 0.5883], ["Er", "2e", 0.4457, 0.25, 0.3336], ["Er", "2e", 0.6786, 0.25, 0.001], ["S", "2e", 0.1219, 0.25, 0.9634], ["S", "2e", 0.3925, 0.25, 0.556], ["S", "2e", 0.4781, 0.25, 0.1111], ["S", "2e", 0.7287, 0.25, 0.7697], ["S", "2e", 0.8011, 0.25, 0.2514], ["S", "2e", 0.9179, 0.25, 0.5909]], "relaxed_in": "r²SCAN", "starting_structure": "a calculated one from the Materials Project"}, "values": {"gap_slope_with_pressure_meV_per_GPa": -37.0, "gap_slope_with_log_volume_eV": 2.89, "least_direct_gap_slope_with_log_volume_eV": 2.89, "hydrostatic_bulk_modulus_GPa": 78.2}, "ground_state": {"method": "r²SCAN", "program": "our DFT code", "energy_above_hull_meV_per_atom": 0, "band_gap_eV": 1.36, "magnetic_order_without_4f_moments": "none"}, "notes_on_the_results": {"notes": ["With 2% less and more volume (steps of 0.02 in ln V), and the shape and atoms relaxed, the pressure changes by +1.63 and −1.50 GPa, which is a bulk modulus of 78.2 GPa. Each 1% of volume changes a by 0.37%, b by 0.35% and c by 0.26%, and the angles too.", "The r²SCAN gap changes by −59 meV when squeezed and by +57 meV when stretched, so dE/d ln V is 2.89 eV and dE/dP is −37.0 meV per GPa.", "The gap stays direct, so the least direct gap has nearly the same slope."]}, "run_times": {"this_property": ["Our DFT code, r²SCAN relaxation in a fixed cell, 7 runs (20 atoms, 90 k-points): from 24 s (3 steps) to 60 s (5 steps) on 16 vCPUs, summing to 4.4 min.", "Our DFT code, r²SCAN single point with band energies, 3 runs (20 atoms, bands at 32 k-points): from 12 s (20 k-points) to 15 s (24 k-points) on 16 vCPUs (AMD EPYC), summing to 40 s.", "Together these used 81 vCPU-minutes."]}}